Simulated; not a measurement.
{"formula": "Cs2K4Be2O5", "space_group": "C2/m", "property": "spin–orbit splittings at the band edges", "method": {"name": "r²SCAN with spin–orbit coupling", "program": "dft", "known_error": "In our tests on 11 semiconductors with no atom heavier than tellurium, r²SCAN's split-off energies were typically 5% under the measured ones (in Carrier and Wei, arXiv:cond-mat/0403409), while its gaps are usually too narrow, and its spin splittings have had only one test against measurement (Sakano et al., arXiv:1205.3005)."}, "notes": ["The bands, and so the gap, were made self-consistent with spin–orbit coupling, with no atom moved.", "The crystal has an inversion, which with time reversal keeps every level twofold, so no band's spins are split.", "Coordinates of k are in the reciprocal axes of the conventional cell.", "The remaining notes are on the crystal's structure and ground state.", "The gap in r²SCAN is typically 20 to 30% too narrow, by our tests."], "structure": {"cell": {"a": 6.69, "b": 11.009, "c": 6.515, "beta": 95.35}, "sites": [["Cs", "4i", 0.3347, 0, 0.7012], ["K", "4g", 0, 0.236, 0], ["K", "4h", 0, 0.2264, 0.5], ["Be", "4i", 0.1789, 0, 0.1793], ["O", "2a", 0, 0, 0], ["O", "8j", 0.2329, 0.3757, 0.7357]], "relaxed_in": "r²SCAN", "starting_structure": "a guess, made by putting other elements into another crystal's structure, and relaxing or resizing it with learned potentials"}, "values": {"r²SCAN_gap_without_the_coupling_eV": 3.29, "r²SCAN_gap_with_the_coupling_eV": 3.29, "valence_top_at": "near k = (0, 0, 0.25)", "conduction_bottom_at": "Γ", "valence_spin_splitting_meV": 0, "valence_spin_splitting_coefficient_α_eV_Å": 0, "conduction_spin_splitting_meV": 0, "conduction_spin_splitting_coefficient_α_eV_Å": 0}, "ground_state": {"method": "r²SCAN", "program": "dft", "energy_above_hull_meV_per_atom": 0, "magnetic_order": "none"}, "notes_on_the_results": {"notes": ["Without the coupling, neither edge is a threefold level that lies clear of the other bands, so no split-off energy is given."]}, "run_times": {"this_property": ["r²SCAN+SOC single point with band energies (13 atoms, 36 k-points, with a search for the band edges over many further k-points): 7 s on 16 vCPUs (Intel Xeon)."]}}